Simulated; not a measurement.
{"formula": "LiSbS2", "space_group": "R-3", "property": "band gap", "method": {"name": "HSE06, without phonons or spin–orbit coupling, but for the values that name the coupling", "program": "dft", "known_error": "In our tests on 150 semiconductors to which it gave 1 to 4 eV, HSE06 missed the measured gap by 0.3 eV on average, and was up to about 1 eV too narrow in ionic ones."}, "notes": ["HSE06's band edges were sought on its k-mesh, at points where the ground state's bands lie at or near their edges, and where its own levels pointed to a narrower gap. So a place that symmetry doesn't fix is usually taken from those bands, and is only rough.", "The change that spin–orbit coupling makes to the gap is from HSE06 made self-consistent with it.", "Coordinates of k are in the reciprocal axes of the conventional cell.", "The remaining notes are on the crystal's structure and ground state.", "A real form can lie above another if it is made at high pressure or temperature. DFT can also misrank two forms, as r²SCAN puts rutile above anatase, and hcp Co above bcc."], "caution": "The crystal's structure or ground state is in some doubt; see the notes after the results.", "values": {"band_gap_eV": 1.93, "gap_type": "indirect", "valence_top_at": "near k = (0, 1, 0.09)", "conduction_bottom_at": "near k = (0, 0, 0.12)", "least_direct_gap_eV": 2.35, "least_direct_gap_at": "near k = (0.34, −0.21, 0.12)", "band_gap_with_spin_orbit_eV": 1.92, "least_direct_gap_with_spin_orbit_eV": 2.34}, "structure": {"cell": {"a": 14.029, "c": 9.398}, "sites": [["Li", "18f", 0.0124, 0.4222, 0.1747], ["Sb", "18f", 0.0515, 0.8788, 0.8169], ["S", "18f", 0.0054, 0.5796, 0.338], ["S", "18f", 0.0477, 0.8714, 0.3168]], "relaxed_in": "r²SCAN", "starting_structure": "a calculated one from the Materials Project"}, "ground_state": {"method": "r²SCAN", "program": "dft", "energy_above_hull_meV_per_atom": 16, "band_gap_eV": 1.56, "band_gap_with_spin_orbit_eV": 1.55, "magnetic_order": "none"}, "notes_on_the_results": {"notes": ["The remaining notes are on the crystal's structure and ground state.", "The crystal lies 16 meV per atom above another structure of this formula, one from our own calculations in space group Pnma."]}, "run_times": {"this_property": ["HSE06 single point with band energies, 2 runs (24 atoms): 25 s (2×2×2 k-mesh, bands at 3 k-points) and 57 s (3×3×3 k-mesh, bands at 6 k-points) on 16 vCPUs (AMD EPYC).", "HSE06+SOC single point with band energies (24 atoms, 2×2×2 k-mesh, bands at 3 k-points): 1.8 min on 32 vCPUs (AMD EPYC).", "Together these used 79 vCPU-minutes."]}}